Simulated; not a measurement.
{"formula": "LiSc2RuO6", "space_group": "P2_1/c", "property": "refractive index and optical absorption", "method": {"name": "r²SCAN by independent particles, moved to HSE06's gap, without excitons, local fields, phonons or spin–orbit coupling", "program": "dft", "known_error": "We have no test on magnets, and in our tests on 54 other crystals with direct gaps over 1.2 eV, it missed the refractive index measured below the gap by 3% on average."}, "notes": ["In a magnet one shift for all transitions is crude, and those within an ion's own shell, which colour many such crystals, are missing.", "The onsets share the error of HSE06's gap. In our one test on a magnet of a 4d or 5d metal HSE06's gap was about 2 eV wider than the measured one, and in 44 magnetic insulators of 3d metals it missed by 0.7 eV on average.", "Coordinates of k are in the reciprocal axes of the conventional cell.", "The remaining notes are on the crystal's structure and ground state.", "r²SCAN can choose the wrong magnetic order, or give one to a crystal that really has none."], "caution": "The crystal's structure or ground state is in some doubt; see the notes after the results.", "values": {"refractive_index_at_long_wavelengths": 2.36, "electronic_permittivity": 5.55, "refractive_index_at_589_nm": 2.52, "refractive_index_at_589_nm_by_polarisation": {"at 21° from c": 2.47, "along b": 2.52, "at 52° from a": 2.58}, "birefringence_at_long_wavelengths": 0.089, "birefringence_at_589_nm": 0.11, "abbe_number": null, "onset_of_direct_absorption_at_1_per_μm_eV": 2.69, "onset_above_band_gap_eV": 0.08, "onset_of_direct_absorption_at_10_per_μm_eV": 2.91, "direct_absorption_at_589_nm_per_μm": 0, "efficiency_of_an_ideal_solar_cell_0.5_μm_thick_by_direct_absorption_percent": 9.0}, "structure": {"cell": {"a": 5.019, "b": 5.318, "c": 9.054, "beta": 121.12}, "sites": [["Li", "2a", 0, 0, 0], ["Sc", "4e", 0.2016, 0.0719, 0.7388], ["Ru", "2d", 0.5, 0, 0.5], ["O", "4e", 0.1306, 0.1917, 0.4366], ["O", "4e", 0.2256, 0.7065, 0.407], ["O", "4e", 0.4285, 0.079, 0.2717]], "relaxed_in": "r²SCAN", "starting_structure": "a calculated one from the Open Quantum Materials Database"}, "ground_state": {"method": "r²SCAN", "program": "dft", "energy_above_hull_meV_per_atom": 37, "magnetic_order": "antiferromagnetic"}, "notes_on_the_results": {"notes": ["Every transition is moved up by 1.25 eV, which makes the least direct gap 2.63 eV, as in HSE06. The band gap in HSE06 is 2.61 eV, and without phonons nothing is absorbed between the two.", "The transition across r²SCAN's least direct gap, at the zone-boundary point k = (0.5, 0, −0.5), is weak: its Kane energy 2|p|²/m is 0.10 eV, as a mean over polarisations. No transition at that point up to 3.0 eV higher has a mean Kane energy of 1 eV.", "Some polarisation reaches 1 per μm at 2.64 eV, and at 2.74 eV all of them do, a spread of 0.10 eV. The first polarisation lies at 19° from c and the last along a, 78° apart.", "Up to 10 eV, the mean ε₂, smoothed by 0.1 eV, has peaks of 3.7 at 3.0 eV, 5.7 at 4.1 eV and 7.6 at 7.8 eV.", "The mean index rises by 0.2165 from 656 to 486 nm, for an Abbe number of 7.0, which doesn't count, since the crystal absorbs at or near those wavelengths.", "Sunlight (AM1.5G) offers 4.9 mA/cm² above the band gap of 2.61 eV, of which a film 500 nm thick on a mirror, with no reflection at its front, absorbs 4.2. With only the radiative loss of a perfect absorber with that gap, a film's efficiency would be 9.0%.", "The remaining notes are on the crystal's structure and ground state.", "Without a U, the gap in r²SCAN of a compound with moments on an open d shell can be several times too narrow.", "The ground state leaves out spin–orbit coupling, which is strong on Ru, and can change or remove the moments, and with them the order and any gap."]}, "run_times": {"this_property": ["HSE06 single point with band energies (20 atoms, 36 k-points, bands at 8 k-points, spin-polarised): 50 s on 16 vCPUs (Intel Xeon).", "r²SCAN single point with independent-particle optics (20 atoms, 200 k-points, 100-point k-mesh for the optics, 157 bands, k·p interpolation between the k-points, spin-polarised): 2.5 min on 16 vCPUs (Intel Xeon).", "r²SCAN single point with independent-particle optics (20 atoms, 200 k-points, 1 k-point for the optics, 55 empty bands, spin-polarised): 72 s on 16 vCPUs (Intel Xeon).", "Together these used 73 vCPU-minutes."]}}